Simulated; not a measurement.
{"formula": "RbBeUS4", "space_group": "P2_1/m", "property": "orbital make-up of the electronic states", "method": {"name": "r²SCAN, with Löwdin's projections of the states", "program": "our DFT code", "known_error": "In our tests on 61 crystals, our DFT code and VASP agreed within 0.05 eV on a centre and 1 point on a share nine times in ten, but another choice of orbitals often changes a share by 10 to 60% of itself, and typically moves a centre by 0.1 eV, or by 0.3 for an early metal's d and 0.7 for a metal's p."}, "notes": ["Our DFT code projects the states on free atoms' orbitals, made orthogonal by Löwdin's method, and our own script averages over energy, so counts and shares are approximate.", "A shell's centre is the mean energy of the middle 80% of its filled states, over all its element's atoms, and its marks are the means around their 10% and 90% points. Its count includes its share of the bonds, so a formally empty shell has one too.", "Energies are from the valence-band top, and states are counted down to −12 eV, or −17 for Rb 4p, U 6d and S 3p. A shell may have gaps between its marks, so its centre is a mean and needn't be a level. Weight in a distant band can pull a mark far out, and the centre too.", "In reality the 5f states of U are much changed by spin–orbit coupling and by correlation, which are left out, so their figures are only a rough guide.", "The shares of the highest filled and the lowest empty state are means over any states that are degenerate with them. Those within 0.3 eV can differ, since a flatter band nearby can outweigh that state.", "The rest of the states lies in shells that aren't named, such as most elements' outer s, or in no orbital, as between the atoms. Most metals' empty p shells aren't projected on, so their neighbours' counts and shares take in part of that weight.", "The d shell of U is wide enough to take in part of the neighbours' states, so its weight in the filled states can be too high.", "These states are calculated without spin–orbit coupling, which would split Rb 4p.", "The remaining notes are on the crystal's structure and ground state.", "A partly filled 5f shell has several states in r²SCAN, and a calculation can end in one that is up to 0.1 eV per atom above the lowest, with another gap and another ranking of the magnetic orders.", "The ground state's moments on uranium are the spins alone, without the orbital moments that spin–orbit coupling brings. The real moments on uranium, and their order, may be quite different, or they may vanish.", "r²SCAN puts the filled 5f levels of uranium too high and the empty ones too low, so the real gap may be much wider than r²SCAN's.", "The ground state's two gaps alone don't show whether spin–orbit coupling has inverted the bands.", "r²SCAN can choose the wrong magnetic order, or give one to a crystal that really has none."], "structure": {"cell": {"a": 6.161, "b": 6.333, "c": 8.993, "beta": 109.42}, "sites": [["Rb", "2e", 0.2472, 0.25, 0.4462], ["Be", "2e", 0.719, 0.25, 0.8395], ["U", "2e", 0.258, 0.25, 0.9458], ["S", "2e", 0.912, 0.25, 0.6881], ["S", "2e", 0.9382, 0.25, 0.0736], ["S", "4f", 0.4879, 0.503, 0.8049]], "relaxed_in": "r²SCAN", "starting_structure": "a calculated one from the Alexandria database"}, "values": {"filled_shells": {"Rb 4p": {"electrons_per_atom": 6.0, "centre_eV": -10.55, "lower_mark_eV": -10.7, "upper_mark_eV": -10.5}, "U 6d": {"electrons_per_atom": 2.5, "centre_eV": null, "lower_mark_eV": null, "upper_mark_eV": -1.7}, "U 5f": {"electrons_per_atom": 2.8, "centre_eV": -1.19, "lower_mark_eV": -2.8, "upper_mark_eV": -0.2}, "S 3p": {"electrons_per_atom": 4.5, "centre_eV": -2.38, "lower_mark_eV": -4.3, "upper_mark_eV": -1.0}}, "shares_within_0.3_eV_of_the_valence_band_top_percent": {"U 5f": 69, "S 3p": 27, "U 6d": 2, "the rest": 2}, "shares_within_0.3_eV_of_the_conduction_band_bottom_percent": {"U 5f": 81, "S 3p": 16, "U 6d": 1, "the rest": 2}, "shares_of_the_highest_filled_state_percent": {"S 3p": 91, "U 6d": 6, "U 5f": 1, "the rest": 2}, "shares_of_the_lowest_empty_state_percent": {"U 5f": 93, "S 3p": 4, "U 6d": 1, "the rest": 2}}, "ground_state": {"method": "r²SCAN", "program": "our DFT code", "energy_above_hull_meV_per_atom": 75, "magnetic_order": "antiferromagnetic"}, "notes_on_the_results": {"notes": ["Part of U 6d lies far down, among the s bands, which pull its lower mark down to −12.3 eV, and can pull its centre too, which comes out at −4.72 eV, so neither is given as a value.", "The highest energy at which Rb 4p holds most of the states is −10.39 eV, and the next band begins 5.10 eV above that."]}, "run_times": {"this_property": ["Our DFT code, r²SCAN single point with density of states (28 atoms, 60 k-points, 350-point k-mesh for the density of states, spin-polarised): 6.3 min on 16 vCPUs (AMD EPYC)."]}}